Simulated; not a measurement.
{"formula": "Ni2PtCu2Zn2", "space_group": "C2/m", "property": "relaxed structure and formation energy", "method": {"name": "r²SCAN", "program": "dft", "known_error": "On alloys and other crystals with few anions or none in our tests, it missed measured formation enthalpies by 0.05 eV per atom and volumes by 1.5% on average. Its competing phases and elements may have used any of our builds. Put on one zero, their energies agreed within 0.13 meV per atom in nine of ten, but about one magnetic run in fifty ended in another state."}, "notes": ["A learned potential took the relaxation's first steps, and DFT finished it. No distortion of lower symmetry was looked for, except any that an order of spins or orbitals brings, so the crystal may be unstable against one.", "The values with spin–orbit coupling rest on a further run, with no atom moved. All the others leave it out.", "The hull is built from a list of measured and predicted phases of these elements, in the same method. Most of those were relaxed by a learned potential and then loosely by DFT, which in a few left the potential's cell as it was.", "In our tests the cohesive energies of 22 transition metals missed by 0.4 eV per atom on average, and a compound carries its elements' errors in proportion.", "The states at the Fermi level are averaged over about 0.1 eV.", "Our list of phases has no other structure of this formula, so none was compared."], "structure": {"cell": {"a": 8.087, "b": 3.697, "c": 5.787, "beta": 98.29}, "sites": [["Ni", "4i", 0.2827, 0, 0.8482], ["Pt", "2a", 0, 0, 0], ["Cu", "4i", 0.1448, 0, 0.4326], ["Zn", "4i", 0.4222, 0, 0.2796]], "relaxed_in": "r²SCAN", "before_relaxation": {"source": "a calculated one from the Alexandria database", "space_group": "C2/m", "cell": {"a": 8.21, "b": 3.744, "c": 5.857, "beta": 98.19}, "sites": [["Ni", "4i", 0.2827, 0, 0.8489], ["Pt", "2a", 0, 0, 0], ["Cu", "4i", 0.1449, 0, 0.432], ["Zn", "4i", 0.4224, 0, 0.2791]]}}, "values": {"formation_energy_eV_per_atom": -0.175, "energy_above_hull_meV_per_atom": 88, "cohesive_energy_eV_per_atom": 3.85, "band_gap_eV": 0.0, "states_at_fermi_level_per_eV_per_atom": 0.57, "unenhanced_sommerfeld_coefficient_mJ_per_K2_per_mol_of_atoms": 1.34, "density_g_per_cm3": 11.06, "volume_Å3_per_atom": 12.23, "magnetic_order": "none", "formation_energy_with_spin_orbit_eV_per_atom": -0.172, "band_gap_with_spin_orbit_eV": 0.0, "states_at_fermi_level_with_spin_orbit_per_eV_per_atom": 0.58, "dimensions_of_bonding": 3, "is_polar": false, "nearest_neighbours_Å": {"Ni–Cu": 2.5, "Ni–Zn": 2.52, "Ni–Pt": 2.56}, "neighbours": {"Ni": "3 Cu (1 at 2.50 and 2 at 2.58 Å), 4 Zn (2 at 2.52, 1 at 2.59 and 1 at 2.60 Å), 3 Pt (1 at 2.56 and 2 at 2.61 Å) and 2 Ni at 2.66 Å [cuboctahedron]", "Pt": "6 Ni (2 at 2.56 and 4 at 2.61 Å), 4 Zn at 2.59 Å and 2 Cu at 2.61 Å [cuboctahedron]", "Cu": "3 Ni (1 at 2.50 and 2 at 2.58 Å), 5 Zn (1 at 2.53, 2 at 2.60 and 2 at 2.64 Å), 3 Cu (2 at 2.56 and 1 at 2.57 Å) and 1 Pt at 2.61 Å [cuboctahedron]", "Zn": "4 Ni (2 at 2.52, 1 at 2.59 and 1 at 2.60 Å), 5 Cu (1 at 2.53, 2 at 2.60 and 2 at 2.64 Å), 2 Pt at 2.59 Å and 1 Zn at 2.68 Å [cuboctahedron]"}, "shortest_distances_of_other_pairs_Å": {"Pt–Pt": 3.7}, "lowest_mixture_of_other_formulas": [{"formula": "PtCu2Zn", "space_group": "P4/mmm", "share_of_atoms": 0.571, "formation_energy_eV_per_atom": -0.333, "structure_is_by_analogy": true}, {"formula": "NiZn", "space_group": "P4/mmm", "share_of_atoms": 0.286, "formation_energy_eV_per_atom": -0.254, "structure_is_from": "the Materials Project"}, {"formula": "Ni", "share_of_atoms": 0.143}], "energy_above_that_mixture_meV_per_atom": 88}, "notes_on_the_results": {"notes": ["The formation energy is relative to ferromagnetic fcc Ni, fcc Pt, fcc Cu and hcp Zn.", "No lower state came from starting with parallel or opposed spins."]}, "run_times": {"relaxation_and_ground_state": ["The learned potential PET-OMat, first guess at the structure, which DFT may not use (7 atoms): 10 s on 4 vCPUs (AMD EPYC).", "r²SCAN single point, 10 runs (7 atoms): from 8 s (400 k-points, light settings) to 34 s (980 k-points) on 4 vCPUs, summing to 2.9 min.", "r²SCAN single point, 4 runs (14 atoms, spin-polarised, light settings): from 14 s (225 k-points) to 19 s (240 k-points) on 16 vCPUs (AMD EPYC), summing to 66 s.", "r²SCAN relaxation, 2 runs (7 atoms, 6 steps): 11 s (480 k-points) and 18 s (980 k-points) on 16 vCPUs (AMD EPYC).", "r²SCAN single point with band energies (7 atoms, 576 k-points, bands at 710 k-points): 14 s on 16 vCPUs (AMD EPYC).", "r²SCAN single point with density of states (7 atoms, 240 k-points, 1,920-point k-mesh for the density of states): 8 s on 16 vCPUs (AMD EPYC).", "r²SCAN+SOC single point with density of states (7 atoms, 240 k-points, 1,920-point k-mesh for the density of states): 30 s on 16 vCPUs (AMD EPYC).", "Together these used 51 vCPU-minutes."]}}